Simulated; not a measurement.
{"formula": "BaNi2(AsO4)2", "space_group": "R-3", "property": "magnetic ordering temperature, exchange couplings and magnons", "method": {"name": "r²SCAN+U (U = 2.4 eV on Ni) fit to collinear orders' energies, with a classical Monte Carlo", "program": "The DFT code and UppASD 6.0.2", "known_error": "On oxides and fluorides with a U it was mostly too low, and came within a quarter of the measured ordering temperature for 7 of 9 in our first test but only 1 of 11 in a second, where it gave 0.1 to 2 times the measured one, and it was far too high for a ferromagnetic iodide."}, "notes": ["The couplings are from the energies of collinear orders, with the relaxed crystal held. 11 runs were made, in cells of up to 26 atoms. The k-meshes have 36 to 64 points.", "The Curie–Weiss temperature is much rougher than an ordering temperature, and can have the wrong sign where couplings compete.", "A coupling's neighbours are the number of such pairs that an atom of its first site has, on average.", "With the same couplings, quantum spins S would have mean-field and Curie–Weiss temperatures (S + 1)/S times as large as these classical ones.", "With a U the couplings and magnons may still be too strong. Classical spins order too low, which can hide that in the temperature.", "The remaining notes are on the crystal's structure and ground state.", "In our tests on oxides of divalent Mn or Ni, the gap in r²SCAN with a U was mostly too narrow, by up to 1.8 eV.", "r²SCAN+U can choose the wrong magnetic order, or give one to a crystal that really has none."], "caution": "Some of these results are doubtful; see the notes after them.", "values": {"neel_temperature_K": 13, "mean_field_temperature_K": 28, "curie_weiss_temperature_K": -6.6, "model_keeps_the_order": true, "magnon_bandwidth_meV": 9.2, "fastest_magnon_speed_km_per_s": 3.5, "mean_spins_with_what_they_induce_μB": {"Ni": 2.0}, "chief_couplings": [{"pair": "Ni–Ni", "distance_Å": 2.87, "neighbours": 3, "spins": "33% opposed", "J_meV": 1.21}, {"pair": "Ni–Ni", "distance_Å": 4.96, "neighbours": 6, "spins": "67% opposed", "J_meV": 0.14}, {"pair": "Ni–Ni", "distance_Å": 5.73, "neighbours": 3, "spins": "opposed", "J_meV": -2.07}]}, "measured": ["The measured magnetic order is antiferromagnetic, in a zigzag pattern, at low temperature (quoted by Garlea and Sarkis, arXiv:2410.11083, 2024).", "The measured Néel temperature is 19 ± 2 K, from the magnetic susceptibility (quoted by Rogado et al., Physical Review B, 2002).", "A real order can be non-collinear, or repeat over a longer distance than any of the few arrangements that are calculated.", "Measured: Néel temperature 19.2 K (specific heat).", "Measured: Néel temperature 18.7 K (elastic neutron scattering)."], "structure": {"cell": {"a": 4.961, "c": 23.681}, "sites": [["Ba", "3a", 0, 0, 0], ["Ni", "6c", 0, 0, 0.1688], ["As", "6c", 0, 0, 0.4268], ["O", "6c", 0, 0, 0.3566], ["O", "18f", 0.0099, 0.3341, 0.1157]], "relaxed_in": "r²SCAN+U (U = 2.4 eV on Ni)", "starting_structure": "a measured one from the Crystallography Open Database"}, "ground_state": {"method": "r²SCAN+U", "program": "dft", "energy_above_hull_meV_per_atom": 0, "magnetic_order": "antiferromagnetic"}, "notes_on_the_results": {"notes": ["They are fitted to E = −Σ J e·e over pairs of unit vectors, so a positive J favours parallel spins. There are 4 couplings, out to 8.0 Å, which take in those of longer bonds. Of the couplings, 1 is too small to tell from none, and taken as none. The fit misses the energies by 0.00 meV per spin, where those energies span 7.4 meV per spin.", "All of one atom's couplings add up to: Ni +7.12 meV. In such a sum each counts as positive where it favours this order. In the model, parallel spins lie 4.4 meV per spin above this order, with the structure held.", "In the model this order is stable against every small turn, so no spiral, canting or other order lies lower.", "Its layers or chains are hardly coupled, or their couplings cancel, and a lone layer or chain of such spins never quite orders. So the Monte Carlo's figure is only an estimate: the temperature at which the order spreads across the finite sample that was simulated, or across one of its layers. Whether and where the real crystal orders would depend on its anisotropy and on quantum fluctuations, which are left out.", "The magnons are from linear spin-wave theory without anisotropy. The long waves' speed in the slowest direction couldn't be settled."]}, "run_times": {"this_property": ["r²SCAN+U single point, 9 runs (26 atoms, spin-polarised): from 11 s (49 k-points) to 29 s (36 k-points) on 16 vCPUs, summing to 2.5 min.", "r²SCAN+U single point, 2 runs (13 atoms, 64 k-points, spin-polarised): 16 to 26 s each on 4 vCPUs (AMD EPYC).", "UppASD, classical Heisenberg Monte Carlo temperature scan with the model's ground state and spin waves (4 spins and 24 couplings per cell, supercells of some thousands of spins): 20 s on 16 vCPUs (Intel Xeon).", "Together these used 49 vCPU-minutes."]}}